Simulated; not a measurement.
{"formula": "Li6Ho(BO3)3", "space_group": "P2_1/c", "property": "point defect", "of": {"defect": "Li on Ho's site"}, "method": {"name": "HSE06 supercell at one k-point, with the atoms held where r²SCAN left them after a search in PBEsol, and corrected for its size", "program": "VASP 6.6.1, with our DFT code for the band gap and the permittivities, and pydefect 0.10.1 for the correction", "known_error": "This sort of defect wasn't checked systematically, but donors' levels deeper than 0.1 eV were 0.3 eV from measured ones on average, and anion vacancies' 0.5 eV; it binds localised holes less deeply than our study in r²SCAN, by up to 2 eV in the widest gaps."}, "notes": ["Charges from +2 to −2 were calculated, in a supercell of 228 atoms whose images lie 10.9 Å apart. There, at one mean-value k-point, away from Γ, VASP relaxed 16 defect structures with PBEsol, and then, with r²SCAN, the best at each charge that the defect held. A relaxation stops, often at its first step in the second functional, once it is predicted to gain under 4 meV more in the first or 8 meV in the second, and that gain is counted. One that runs out of steps may have up to 50 meV left. The size correction (after Kumagai and Oba) uses a static permittivity of 6.9 to 9.0 by axis.", "Only the nearest neighbours are listed, so longer bonds may be left out.", "The remaining notes are on the crystal's structure and ground state.", "Ho is calculated as trivalent, with its 4f electrons held in the core, so their moment and levels are left out. Its PAW file is pslibrary's, regenerated with an added f projector that was set by agreement with VASP.", "The gap in r²SCAN is usually too narrow, but the 4f levels that are left out, above all Pr's and Tb's, can really lie inside a wide gap, and make the real one narrower still."], "caution": "Some of these results are doubtful; see the notes after them.", "structure": {"cell": {"a": 7.144, "b": 16.285, "c": 6.611, "beta": 105.28}, "sites": [["Li", "4e", 0.0459, 0.03, 0.1705], ["Li", "4e", 0.0609, 0.7049, 0.0457], ["Li", "4e", 0.1936, 0.5347, 0.0557], ["Li", "4e", 0.2154, 0.2058, 0.8657], ["Li", "4e", 0.3643, 0.0531, 0.9166], ["Li", "4e", 0.4291, 0.0037, 0.3236], ["Ho", "4e", 0.4194, 0.6903, 0.8475], ["B", "4e", 0.0599, 0.6155, 0.6892], ["B", "4e", 0.2147, 0.1213, 0.5001], ["B", "4e", 0.4145, 0.6354, 0.3381], ["O", "4e", 0.0363, 0.0884, 0.4141], ["O", "4e", 0.0782, 0.6987, 0.7292], ["O", "4e", 0.1076, 0.0788, 0.9241], ["O", "4e", 0.2237, 0.5685, 0.7711], ["O", "4e", 0.2409, 0.2032, 0.5581], ["O", "4e", 0.3526, 0.6854, 0.1648], ["O", "4e", 0.3818, 0.0744, 0.5401], ["O", "4e", 0.4104, 0.5525, 0.3238], ["O", "4e", 0.491, 0.674, 0.5289]], "relaxed_in": "r²SCAN", "starting_structure": "a measured one from the Crystallography Open Database"}, "values": {"host_band_gap_eV": 6.59, "stable_charges": [0, -1, -2], "further_charges_may_be_stable": true, "transition_levels": [{"charges": "0/-1", "above_valence_band_eV": null, "below_conduction_band_eV": null}, {"charges": "-1/-2", "above_valence_band_eV": 1.52, "below_conduction_band_eV": 5.06}]}, "ground_state": {"method": "r²SCAN", "program": "our DFT code", "energy_above_hull_meV_per_atom": 2, "magnetic_order_without_4f_moments": "none"}, "notes_on_the_results": {"notes": ["VASP then ran HSE06 on two of the defect's structures and on the perfect cell, with the atoms held. Those are the states that were stable in r²SCAN or might become so, and the hybrid hasn't tested any other charge. The valence-band top is the perfect cell's highest level, moved by r²SCAN's step from its k-point to the true top, and the gap of 6.6 eV is HSE06's by our DFT code. The 4f electrons of Ho are held in the core, so any band edge, level or trapping that they would bring is left out.", "As the Fermi level rises through the gap, the defect's charge goes from 0 to −1, then −2. (0/−1) isn't settled: at a charge of 0, a further hole may well be held like the one before it, but this method can't show by how much. (−1/−2) lies 1.52 eV above the valence-band top and 5.06 eV below the conduction-band bottom. It isn't known whether the defect can turn positive.", "Counting from the valence-band top, the study from r²SCAN's energies, in the same gap, has (0/−1) not settled; (−1/−2) at 2.60 eV. That study's energy at a charge of −1 isn't plain r²SCAN's, whose self-interaction tends to spread a carrier. The trapped hole's energy is taken from its orbital, as calculated in the same structure without that carrier.", "At a charge of −2, it has 6 O at 2.07 to 2.60 Å, where Ho had 8 O at 2.27 to 2.50 Å (of which 2 O are now 2.69 to 2.83 Å away), and lies 0.3 Å off the site. At a charge of −1, with one unpaired electron and 62% of the atoms' spin on one O, it has 5 O at 1.98 to 2.67 Å, where Ho had 8 O at 2.27 to 2.50 Å (of which 3 O are now 2.86 to 3.03 Å away), and lies 0.6 Å off the site.", "With self-interaction taken out, the study in r²SCAN traps a hole 2.60 eV from the valence-band top, at a charge of −1. Methods can differ by half an eV or more on such a carrier, even on one structure.", "HSE06 often makes so wide a gap too narrow, by a few tenths of an eV or, in the widest, by over 2 eV, so levels may lie further from one edge or both than is given, and one just inside the true gap may be missed."]}, "run_times": {"this_property": ["Our DFT code, r²SCAN single point (76 atoms, 16 k-points): 13 s on 16 vCPUs (AMD EPYC).", "Our DFT code, HSE06 single point (76 atoms, 10 k-points): 3.0 min on 32 vCPUs (AMD EPYC).", "Our DFT code, r²SCAN single point with band energies (76 atoms, 24 k-points, bands at 4 k-points): 19 s on 16 vCPUs (AMD EPYC).", "Our DFT code, r²SCAN DFPT Γ-point phonons, permittivity and Born charges with their ground state (76 atoms, 16 k-points): 1.8 h on 16 vCPUs (AMD EPYC).", "pydefect, finite-size charge corrections, 26 runs: 3 to 10 s each on 4 vCPUs, summing to 2.2 min.", "Its runs, timed or not, include those on the perfect crystal, and the semilocal search for the defect's structures."]}}